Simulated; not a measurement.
{"layers_of": "Cl", "formula": "Cl", "series": "Only the coverage changes.", "face": "RuAl(100)", "about": "Part of a network of reactions for the thermal atomic layer deposition of RuAl on itself. The slab was cut from the crystal at rev-vdW-DF2's lattice (a = 2.993 Å), and is 8.8 Å thick, with its lowest 57% of atoms held and Al outermost. In rev-vdW-DF2 it had the lowest surface energy of 8 endings of 5 low-index faces that aren't polar, each in its smallest cell, at chemical potentials midway between those of the film's equilibria with its two neighbouring solids. In rev-vdW-DF2's tests of this slab with Cl, CO and an adatom, a finer k-mesh than the energies' moved an energy of adsorption by up to 0.02 eV (0.9%), a wider cell (where the site was the same) by 0.02 eV (0.9%), and more held layers by 0.02 eV (1.2%), where the percentages are of those energies' mean size.", "method": "Plane-wave PAW DFT in our DFT code. rev-vdW-DF2 made the structures and vibrations, from starts that learned potentials proposed, and r²SCAN+rVV10, optB88-vdW and RPBE are single points on those structures. optB88-vdW is close kin to rev-vdW-DF2, so their agreement shows little. RPBE has no dispersion, so it binds large fragments too weakly, to the slab and to each other. A star marks what is adsorbed. Energies are electronic, with no zero-point energy unless they say so. PET-MAD ran with D3 dispersion. The slab is Al48Ru36, with its lowest 48 atoms held, in a cell of 1.07 nm² by 25 Å, with a dipole correction. Its k-mesh is 2×2 shifted for structures and 3×3 for energies, which are extrapolated from a Gaussian smearing of 0.2 eV. Each energy had a search for lower electronic states. rev-vdW-DF2's also tested for a magnet, and the other methods have spin only where it found one. Each layer is the lowest that was found with every copy whole and touching the slab, and with no atom of the slab over about 1.8 Å from its site. It has to repeat with the cell, so an order that doesn't fit is missed. Copies may not come within bonding distance, of about 1.25 single bonds, except by metal, Si or B atoms, or as bare P. Nothing here tests a layer against breaking up, or against a compound of the film.", "known_errors": ["Against 9 binding energies of H, O and small molecules on Ru, Rh and Ir, derived from measurements, the mean absolute error was 0.33 eV (29% of the mean size) in rev-vdW-DF2, 0.49 (43%) in r²SCAN+rVV10, 0.33 (29%) in optB88-vdW and 0.29 (25%) in RPBE. In rev-vdW-DF2, all of them were too strong. RPBE's error is mostly that of NH₃ and two alkanes, which it binds too weakly or not at all. In rev-vdW-DF2, 7 differences between them of over 0.2 eV (0.61 on average) were 25% off, and 100% had the right sign. So rev-vdW-DF2 missed our pass mark (0.2 eV and 25%, with differences under 50% off and 85% right in sign). Trends between faces are barely tested. No measured case had a halogen, a precursor or a large ligand, or was on Mo or a compound.", "Against the 7 densest layers seen in vacuum on Ru and Rh, the mean absolute error was 0.10 of a layer (17% of the mean size) in rev-vdW-DF2, 0.14 (23%) in r²SCAN+rVV10, 0.10 (17%) in optB88-vdW and 0.08 (14%) in RPBE. Ours end where one more molecule binds by under 30 kT, partly at assumed temperatures, and Cl's and Br's were 56% and 31% too dense in rev-vdW-DF2, though slow sticking may limit the measured ones. Against 2 measured falls of binding with coverage on Ru, the mean absolute error was 0.18 eV (41% of the mean size) in rev-vdW-DF2, 0.15 (34%) in r²SCAN+rVV10, 0.18 (40%) in optB88-vdW and 0.07 (16%) in RPBE. So rev-vdW-DF2 met our pass mark (20% in the layers, and 0.2 eV and 50% in the falls). No measured case was of a large ligand, or on Mo or a compound.", "For 42 random fragments and faces, a search twice as long from another seed differed by 0.010 eV a copy on average over 216 counts (4% of their mean change with coverage), and 0.24 at worst, where no atom of the slab had moved by over 0.8 Å. Where one had, it was 0.037 eV a copy on average over 69 counts (11% of their mean change with coverage), and 0.23 at worst.", "In 54 random cases with no spin in the narrower cells, VASP's r²SCAN+rVV10 gave the changes in a copy's mean energy with coverage within 0.011 eV of this program's on average (2.4% of their mean size), and 0.05 eV at worst."], "search": "At each count the learned potential PET-MAD began 64 to 96 relaxations, of ordered and random arrangements and of changes to the lowest. Another learned potential also ranked the lowest, with short anneals. DFT relaxed up to 4 of each count, and a lower one may exist.", "reaction": "½ Cl2(g) → Cl*", "how_to_read": "A further copy's energy is the mean for those added since the row before. Structures have z from the clean slab's highest atom. Only the last listed copy vibrates, with everything else still, and it needn't be a typical one.", "clean_face_in_rev-vdW-DF2": {"sides_Å": [[10.79, 0.0], [-4.15, 9.96]], "repeats_of_its_smallest_cell": 12, "work_function_eV": 3.36, "highest_atoms_Å": "Ru 2.91 7.06 -1.26; Ru 5.40 5.40 -1.26; Ru 7.89 3.74 -1.26; Ru -1.25 6.23 -1.26; Ru 1.25 4.57 -1.26; Ru 3.74 2.91 -1.26; Ru 6.23 1.25 -1.26; Ru 4.57 9.55 -1.26; Ru -0.42 2.08 -1.26; Ru 2.08 0.42 -1.26; Ru 0.42 8.72 -1.26; Ru 7.06 7.89 -1.26; Al 2.49 9.13 0.00; Al 4.98 7.47 0.00; Al 7.47 5.81 0.00; Al -1.66 8.30 0.00; Al 0.83 6.64 0.00; Al 3.32 4.98 0.00; Al 5.81 3.32 0.00; Al 8.30 1.66 0.00; Al -0.83 4.15 0.00; Al 1.66 2.49 0.00; Al 4.15 0.83 0.00; Al 0.00 0.00 0.00"}, "layers": [{"copies": 1, "per_nm²": 0.9, "each_further_copy_eV": {"rev-vdW-DF2": -2.79, "r²SCAN+rVV10": -2.89, "optB88-vdW": -2.88, "RPBE": -2.62, "range": "0.27 eV, 10% of their mean size (0.10 eV without RPBE)", "signs": "agree"}, "in_rev-vdW-DF2": {"copies_by_their_bonds": {"Cl to 1 Al": 1}, "bonds_to_the_slab_Å": {"Cl–Al": "2.21"}, "mean_bader_charge_e": -0.87, "work_function_eV": 4.09, "largest_move_of_a_slab_atom_Å": 0.22, "the_last_copy's_wavenumbers_cm-1": "58 58 273", "structure_Å": "Cl -1.66 8.30 2.43"}}, {"copies": 4, "per_nm²": 3.7, "each_further_copy_eV": {"rev-vdW-DF2": -2.58, "r²SCAN+rVV10": -2.69, "optB88-vdW": -2.66, "RPBE": -2.36, "range": "0.33 eV, 13% of their mean size (0.11 eV without RPBE)", "signs": "agree"}, "mean_of_all_copies_eV": {"rev-vdW-DF2": -2.64, "r²SCAN+rVV10": -2.74, "optB88-vdW": -2.72, "RPBE": -2.42}, "in_rev-vdW-DF2": {"copies_by_their_bonds": {"Cl to 1 Al": 3, "Cl to 2 Al": 1}, "bonds_to_the_slab_Å": {"Cl–Al": "2.17 to 2.44"}, "to_the_nearest_other_copy_Å": "4.29 to 4.49", "mean_bader_charge_e": -0.84, "work_function_eV": 5.47, "largest_move_of_a_slab_atom_Å": 0.24, "the_last_copy_is_bonded": "Cl to 1 Al", "the_last_copy's_wavenumbers_cm-1": "52 55 294", "structure_Å": "Cl 8.29 1.65 2.41; Cl 1.71 2.44 2.39; Cl 1.66 7.88 2.08; Cl -3.39 5.84 2.39"}}, {"copies": 6, "per_nm²": 5.6, "each_further_copy_eV": {"rev-vdW-DF2": -2.36, "r²SCAN+rVV10": -2.46, "optB88-vdW": -2.43, "RPBE": -2.0, "range": "0.46 eV, 20% of their mean size (0.10 eV without RPBE)", "signs": "agree"}, "mean_of_all_copies_eV": {"rev-vdW-DF2": -2.54, "r²SCAN+rVV10": -2.65, "optB88-vdW": -2.62, "RPBE": -2.28}, "in_rev-vdW-DF2": {"copies_by_their_bonds": {"Cl to 1 Al": 3, "Cl to 2 Al": 3}, "bonds_to_the_slab_Å": {"Cl–Al": "2.17 to 2.48"}, "to_the_nearest_other_copy_Å": "3.60 to 3.67", "mean_bader_charge_e": -0.82, "work_function_eV": 5.76, "largest_move_of_a_slab_atom_Å": 0.25, "the_last_copy_is_bonded": "Cl to 2 Al", "the_last_copy's_wavenumbers_cm-1": "86 100 239", "structure_Å": "Cl -3.17 5.99 2.41; Cl 7.06 2.38 2.07; Cl 3.61 8.36 2.05; Cl 3.14 4.75 2.38; Cl -0.02 0.43 2.35; Cl -0.69 9.53 2.07"}}, {"copies": 8, "per_nm²": 7.4, "each_further_copy_eV": {"rev-vdW-DF2": -2.25, "r²SCAN+rVV10": -2.38, "optB88-vdW": -2.33, "RPBE": -1.83, "range": "0.55 eV, 25% of their mean size (0.13 eV without RPBE)", "signs": "agree"}, "mean_of_all_copies_eV": {"rev-vdW-DF2": -2.47, "r²SCAN+rVV10": -2.58, "optB88-vdW": -2.55, "RPBE": -2.17}, "in_rev-vdW-DF2": {"copies_by_their_bonds": {"Cl to 2 Al": 4, "Cl to 1 Al": 4}, "bonds_to_the_slab_Å": {"Cl–Al": "2.15 to 2.48"}, "to_the_nearest_other_copy_Å": "3.54", "mean_bader_charge_e": -0.8, "work_function_eV": 6.15, "largest_move_of_a_slab_atom_Å": 0.23, "the_last_copy_is_bonded": "Cl to 1 Al", "the_last_copy's_wavenumbers_cm-1": "66 92 311", "structure_Å": "Cl -3.05 9.23 2.03; Cl 4.42 4.25 2.03; Cl 7.63 5.70 2.37; Cl 4.31 0.72 2.37; Cl 3.88 8.21 2.03; Cl 0.56 3.23 2.03; Cl 0.67 6.75 2.37; Cl 8.14 1.77 2.37"}}, {"copies": 10, "per_nm²": 9.3, "each_further_copy_eV": {"rev-vdW-DF2": -1.38, "r²SCAN+rVV10": -1.47, "optB88-vdW": -1.44, "RPBE": -0.73, "range": "0.74 eV, 59% of their mean size (0.09 eV without RPBE)", "signs": "agree"}, "mean_of_all_copies_eV": {"rev-vdW-DF2": -2.25, "r²SCAN+rVV10": -2.36, "optB88-vdW": -2.33, "RPBE": -1.88}, "in_rev-vdW-DF2": {"copies_by_their_bonds": {"Cl to 2 Al": 6, "Cl to 1 Al": 4}, "bonds_to_the_slab_Å": {"Cl–Al": "2.14 to 2.61"}, "to_the_nearest_other_copy_Å": "3.15 to 3.20", "mean_bader_charge_e": -0.79, "work_function_eV": 6.25, "largest_move_of_a_slab_atom_Å": 0.26, "the_last_copy_is_bonded": "Cl to 1 Al", "the_last_copy's_wavenumbers_cm-1": "95 154 313", "structure_Å": "Cl 3.43 8.62 2.05; Cl 6.27 6.71 2.01; Cl -1.47 8.05 2.31; Cl 7.36 2.17 2.05; Cl 4.46 0.75 2.31; Cl -1.67 4.82 2.05; Cl 4.52 4.08 2.01; Cl 1.66 5.97 2.05; Cl 1.47 2.74 2.31; Cl 10.49 0.08 2.31"}}, {"copies": 11, "per_nm²": 10.2, "each_further_copy_eV": {"rev-vdW-DF2": -0.38, "r²SCAN+rVV10": -0.47, "optB88-vdW": -0.38, "RPBE": 0.42, "range": "0.89 eV, 216% of their mean size (0.09 eV without RPBE)", "signs": "differ, but only by RPBE's"}, "mean_of_all_copies_eV": {"rev-vdW-DF2": -2.08, "r²SCAN+rVV10": -2.19, "optB88-vdW": -2.15, "RPBE": -1.67}, "in_rev-vdW-DF2": {"copies_by_their_bonds": {"Cl to 2 Al": 7, "Cl to 1 Al": 4}, "bonds_to_the_slab_Å": {"Cl–Al": "2.14 to 2.37"}, "to_the_nearest_other_copy_Å": "2.99 to 3.23", "mean_bader_charge_e": -0.79, "work_function_eV": 6.14, "largest_move_of_a_slab_atom_Å": 0.26, "the_last_copy_is_bonded": "Cl to 2 Al", "the_last_copy's_wavenumbers_cm-1": "130 252 257", "structure_Å": "Cl 7.13 2.61 1.98; Cl -0.69 4.05 2.28; Cl 4.47 7.81 2.24; Cl 2.17 2.15 2.24; Cl 1.25 9.96 1.98; Cl 7.32 5.91 2.28; Cl 2.04 5.76 2.01; Cl -0.49 7.35 1.98; Cl 4.60 4.20 2.01; Cl 9.58 0.88 2.01; Cl -2.94 9.08 2.01"}}, {"copies": 12, "per_nm²": 11.2, "each_further_copy_eV": {"rev-vdW-DF2": -0.64, "r²SCAN+rVV10": -0.73, "optB88-vdW": -0.72, "RPBE": 0.04, "range": "0.77 eV, 145% of their mean size (0.09 eV without RPBE)", "signs": "differ, but only by RPBE's"}, "mean_of_all_copies_eV": {"rev-vdW-DF2": -1.96, "r²SCAN+rVV10": -2.07, "optB88-vdW": -2.03, "RPBE": -1.53}, "in_rev-vdW-DF2": {"copies_by_their_bonds": {"Cl to 1 Al": 6, "Cl to 2 Al": 6}, "bonds_to_the_slab_Å": {"Cl–Al": "2.14 to 2.29"}, "to_the_nearest_other_copy_Å": "2.99", "mean_bader_charge_e": -0.76, "work_function_eV": 6.34, "largest_move_of_a_slab_atom_Å": 0.27, "the_last_copy_is_bonded": "Cl to 2 Al", "the_last_copy's_wavenumbers_cm-1": "130 259 266", "structure_Å": "Cl 5.81 3.32 2.29; Cl 3.32 4.98 2.28; Cl 0.83 6.64 2.28; Cl -1.66 8.30 2.29; Cl 0.00 0.00 2.28; Cl 8.30 1.66 2.28; Cl 0.42 3.32 2.00; Cl -2.07 4.98 2.00; Cl 6.23 6.64 2.00; Cl 3.74 8.30 2.00; Cl 1.25 9.96 2.00; Cl 2.90 1.66 2.00"}}, {"copies": 13, "per_nm²": 12.1, "mean_of_all_copies_eV": {"rev-vdW-DF2": -1.76, "r²SCAN+rVV10": -1.9, "optB88-vdW": -1.82, "RPBE": -1.29}, "in_rev-vdW-DF2": {"copies_by_their_bonds": {"Cl to 2 Al": 5, "Cl to 1 Al": 5, "Cl to 2 Al and 1 Ru": 2, "Cl to 2 Al and 2 Ru": 1}, "bonds_to_the_slab_Å": {"Cl–Al": "2.13 to 2.52", "Cl–Ru": "2.37 to 2.62"}, "to_the_nearest_other_copy_Å": "2.89 to 3.12", "mean_bader_charge_e": -0.78, "work_function_eV": 6.04, "largest_move_of_a_slab_atom_Å": 1.59, "the_last_copy_is_bonded": "Cl to 1 Al", "the_last_copy's_wavenumbers_cm-1": "141 215 297", "structure_Å": "Cl 6.04 8.86 2.41; Cl 1.78 4.28 1.35; Cl -1.66 8.48 2.27; Cl 3.85 8.22 0.56; Cl 5.64 3.25 2.27; Cl 7.35 5.89 2.38; Cl 1.29 9.93 2.03; Cl 1.06 6.93 2.24; Cl 4.10 5.96 2.42; Cl -1.01 4.28 2.30; Cl 2.95 1.63 2.12; Cl 0.05 1.69 1.35; Cl 8.12 1.34 2.24"}}, {"copies": 14, "per_nm²": 13.0, "mean_of_all_copies_eV": {"rev-vdW-DF2": -1.52, "r²SCAN+rVV10": -1.63, "optB88-vdW": -1.56, "RPBE": -1.02}, "in_rev-vdW-DF2": {"copies_by_their_bonds": {"Cl to 2 Al": 6, "Cl to 1 Al": 4, "Cl to 2 Al and 1 Ru": 2, "Cl to 4 Al and 1 Ru": 2}, "bonds_to_the_slab_Å": {"Cl–Al": "2.19 to 2.83", "Cl–Ru": "2.54 to 2.61"}, "to_the_nearest_other_copy_Å": "2.82 to 2.97", "mean_bader_charge_e": -0.77, "work_function_eV": 6.12, "largest_move_of_a_slab_atom_Å": 0.34, "the_last_copy_is_bonded": "Cl to 2 Al", "the_last_copy's_wavenumbers_cm-1": "170 219 284", "structure_Å": "Cl 7.10 5.86 2.39; Cl 2.02 2.43 2.39; Cl 7.50 3.15 1.39; Cl 1.62 5.14 1.39; Cl 6.45 8.75 1.93; Cl -1.47 9.50 1.93; Cl 7.81 0.15 2.07; Cl 1.31 8.14 2.07; Cl -0.83 4.15 2.62; Cl -1.12 6.62 1.29; Cl -0.54 1.68 1.29; Cl 4.56 4.14 1.95; Cl 5.07 1.30 2.21; Cl 4.05 6.98 2.17"}}, {"copies": 16, "per_nm²": 14.9, "each_further_copy_eV": {"rev-vdW-DF2": 1.06, "r²SCAN+rVV10": 0.85, "optB88-vdW": 1.23, "RPBE": 2.01, "range": "1.16 eV, 90% of their mean size (0.38 eV without RPBE)", "signs": "agree"}, "mean_of_all_copies_eV": {"rev-vdW-DF2": -1.2, "r²SCAN+rVV10": -1.32, "optB88-vdW": -1.21, "RPBE": -0.64}, "in_rev-vdW-DF2": {"copies_by_their_bonds": {"Cl to 4 Al and 1 Ru": 8, "Cl to 2 Al": 4, "Cl to 1 Al": 4}, "bonds_to_the_slab_Å": {"Cl–Al": "2.28 to 2.75", "Cl–Ru": "2.55 to 2.56"}, "to_the_nearest_other_copy_Å": "2.83 to 2.98", "mean_bader_charge_e": -0.75, "work_function_eV": 6.06, "largest_move_of_a_slab_atom_Å": 0.26, "the_last_copy_is_bonded": "Cl to 4 Al and 1 Ru", "the_last_copy's_wavenumbers_cm-1": "233 289 312", "structure_Å": "Cl 6.23 6.64 2.11; Cl -0.04 9.02 1.29; Cl 7.43 4.04 1.29; Cl 1.70 4.26 1.29; Cl 5.02 9.24 1.29; Cl 0.04 1.77 1.29; Cl 3.36 6.75 1.29; Cl 2.49 9.13 2.55; Cl 8.30 1.66 2.55; Cl 5.77 1.55 1.29; Cl 4.57 4.15 2.11; Cl 2.91 1.66 2.11; Cl -2.90 9.13 2.11; Cl 0.83 6.64 2.55; Cl -0.83 4.15 2.55; Cl -1.70 6.53 1.29"}}], "denser_layers": "With 17 copies PET-MAD's relaxations left no such layer: two copies came within bonding distance (20 starts); a copy rose out of contact with the slab (12 starts). DFT didn't try that count. Beyond 13 in the cell further copies bind over 3.5 eV more weakly than a lone one in rev-vdW-DF2, so those rows are forced packings. A real layer may saturate well before that, or take up more by rebuilding the face further.", "unevenness": "In rev-vdW-DF2 these counts lie above patches of a thinner and a denser layer: 14 (0.37 eV a cell). Either the copies gather into islands, or the denser layer rebuilds the face, or the cell or the search missed a lower arrangement.", "lower_structures": ["In rev-vdW-DF2, with 13 in the cell, a start in which one of the slab's atoms left its site ended 3.27 eV a cell lower, so that layer is at best metastable.", "In rev-vdW-DF2, with 14 in the cell, a start in which one of the slab's atoms left its site ended 5.11 eV a cell lower, so that layer is at best metastable."], "whether_the_methods_agree_on_further_copies": {"margin_eV": 0.05, "on_each_member's_sign": {"agree": 6, "disagree": 1, "too_close_to_tell": 1}, "on_each_pair's_order": {"agree": 28, "disagree": 0}}, "doubts": ["Some of these results are doubtful; see the notes after them."], "notes_on_the_results": {"doubts": ["With 13 in the cell, atoms of the slab move by up to 1.6 Å, which the listed structures don't show. So those energies include a lifting of atoms or a rebuilding of the face, which wasn't searched for itself. They can lie several eV a cell above the lowest, so no further copy's energy is listed between such a row and the next."]}, "run_times": ["a search for a fragment's layers with the learned potential PET-MAD (104 atoms): 2,814 s on 16 vCPUs (AMD EPYC).", "anneals by molecular dynamics, and relaxations with a learned potential, and not DFT, 10 runs (85 to 100 atoms): 90 to 131 s each on one shared H100.", "relaxations with a learned potential, and not DFT, 10 runs (85 to 100 atoms): 1 to 5 s each on one shared H100.", "rev-vdW-DF2 relaxation of a slab in our DFT code, 38 runs (84 to 100 atoms): 28 to 447 s each on 16 vCPUs (AMD EPYC).", "rev-vdW-DF2 single point on a slab in our DFT code, with a search for lower electronic states, 12 runs (84 to 100 atoms): 19 to 482 s each on 16 vCPUs (AMD EPYC).", "r²SCAN+rVV10 single point on a slab in our DFT code, with a search for lower electronic states, 11 runs (84 to 100 atoms): 89 to 262 s each on 16 vCPUs (AMD EPYC).", "optB88-vdW single point on a slab in our DFT code, with a search for lower electronic states, 11 runs (84 to 100 atoms): 42 to 75 s each on 16 vCPUs (AMD EPYC).", "RPBE single point on a slab in our DFT code, with a search for lower electronic states, 11 runs (84 to 100 atoms): 21 to 54 s each on 16 vCPUs (AMD EPYC).", "rev-vdW-DF2 force constants of an adsorbate by finite differences in our DFT code, 10 runs (85 to 100 atoms): 102 to 137 s each on 16 vCPUs (AMD EPYC)."]}